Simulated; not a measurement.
{"material": "amorphous Ge₄₄Si₁₃S₃₀Te₁₃", "family": "selector and phase-change alloys", "design": {"base": "Ge", "second": "Te", "second_percent": 13, "third": "Si", "third_percent": 13, "fourth": "S", "fourth_percent": 30}, "nominal_atomic_percent": {"Ge": 44.0, "S": 30.0, "Si": 13.0, "Te": 13.0}, "method": "One cell of this glass, which learned potentials quenched from the melt and DFT then relaxed. One cell's values scatter about the glass's. The melts were cooled under a load, which was chosen to bring six trial glasses near their measured densities. So fast a quench leaves more disorder than a real glass has, and the composition may really crystallise or unmix. VASP then calculated the cells in r²SCAN+rVV10 at one k-point, without spin. A learned potential proposes how the ions follow a strain or a field, and directions in which it slides are pinned. That can leave one cell's modulus a fifth too high. The moduli are Voigt's averages, an upper bound. Neighbours are counted within 0.4 Å of the sum of their covalent radii but not across four-membered rings, and their means are over the atoms. The mean bond length averages each kind of bond's median. The formation energy is from the elements' crystals and molecules, with no correction. The electrons' responses are plain r²SCAN's. The spectrum is of independent electrons on a finer mesh, with the empty bands raised by HSE06's shift. Tauc's line is fitted where α is 100,000 to 400,000 per cm. The index is at 1550 nm, from that spectrum alone. The index leaves out the defects' absorption, below the Tauc gap or under 0.25 eV in r²SCAN. A nearly gapless cell's index can be a fifth from the others'.", "check_against_measurements": {"summary": "Against measurements on chalcogenide films and glasses, this method's mean error, and its root-mean-square error in a change, were: density 3% low and 4% (32 cases, and 1 with no value); Young's modulus 14% low and 20% (32 cases); index 7% high and 11% (18 cases); dielectric constant κ 4% high and 24% (8 cases, and 2 with no value); Tauc gap 22% low and 29% (27 cases). Over amorphous materials of all sorts, they were 1% high and 2% for 50 bond lengths, and 1% high and 13% for 53 coordination numbers. Between like materials the Tauc gap did no better than predicting no change. There were too few cases to judge dielectric constant κ. No formation energy or thermal conductivity was compared.", "properties": {"density": {"bar": "met", "least_change_taken_as_resolved": "10%"}, "Young's modulus": {"bar": "missed, with an error in a change of 20%, against a bar of 13% and 44% for predicting no change", "least_change_taken_as_resolved": "22%"}, "refractive index": {"bar": "missed, with an error in a change of 11%, against a bar of 3.5% and 22% for predicting no change", "least_change_taken_as_resolved": "13%"}, "mean bond length": {"bar": "missed, with an error in a change of 2.7% among films, against a bar of 2% and 22% for predicting no change", "least_change_taken_as_resolved": "4%"}, "mean coordination number": {"bar": "missed, with an error in a change of 13% (15% among films), against a bar of 10% and 69% for predicting no change", "least_change_taken_as_resolved": "17%"}}, "failed": {"Tauc gap, between like materials": "an error in a change of 29%, against a bar of 9% and 24% for predicting no change"}}, "atoms_in_the_cell": {"Ge": 44, "S": 30, "Si": 13, "Te": 13}, "density_g_per_cm3": 3.922, "youngs_modulus_gpa": 38.975, "mean_coordination": 3.18, "mean_bond_length_angstrom": 2.412, "formation_energy_ev_per_atom": -0.152, "bulk_modulus_gpa": 24.481, "shear_modulus_gpa": 15.784, "failures": [], "structure_from_the_learned_potential": {"cubic_cell_side_angstrom": 13.829, "positions_angstrom": {"Ge": [[0.086, 10.496, 11.008], [1.536, 7.063, 2.623], [11.044, 5.931, 6.597], [0.539, 12.942, 11.153], [11.726, 9.591, 0.933], [7.11, 9.748, 8.773], [2.1, 6.689, 5.158], [2.576, 6.104, 10.33], [1.394, 8.133, 7.209], [11.628, 11.819, 6.11], [3.522, 7.911, 11.654], [0.765, 11.172, 5.367], [0.309, 4.127, 8.226], [4.122, 11.571, 7.473], [12.787, 2.467, 11.922], [1.732, 0.634, 9.648], [9.214, 8.559, 9.202], [4.906, 11.307, 11.653], [8.675, 6.216, 9.698], [4.639, 6.575, 4.984], [12.524, 4.792, 4.921], [5.582, 6.21, 7.228], [11.702, 4.231, 8.284], [3.189, 9.456, 8.406], [11.498, 10.687, 12.458], [6.602, 11.689, 7.474], [11.691, 13.641, 8.398], [10.87, 5.354, 10.253], [1.045, 4.488, 5.82], [7.625, 13.758, 8.425], [3.898, 13.63, 8.887], [13.24, 9.736, 7.057], [6.937, 9.884, 11.243], [5.79, 3.501, 10.16], [7.994, 11.236, 5.514], [2.678, 10.084, 10.808], [9.132, 2.599, 5.592], [10.946, 8.43, 7.347], [5.291, 8.176, 8.574], [12.241, 0.296, 10.917], [5.796, 7.7, 10.946], [0.608, 6.47, 8.918], [0.948, 2.981, 10.431], [9.445, 9.513, 11.557]], "S": [[2.128, 4.775, 1.779], [8.204, 13.472, 1.255], [6.066, 1.954, 13.551], [8.925, 5.221, 5.939], [10.788, 4.892, 0.204], [8.663, 6.951, 2.534], [2.531, 4.302, 11.858], [0.869, 0.824, 7.547], [5.47, 5.558, 3.115], [3.347, 7.15, 13.753], [4.411, 1.351, 7.308], [12.409, 11.701, 1.735], [8.392, 3.164, 1.643], [5.809, 8.464, 4.485], [13.81, 6.152, 13.237], [1.913, 12.919, 2.091], [6.706, 11.333, 3.626], [9.495, 10.253, 1.355], [4.655, 11.884, 0.037], [9.042, 2.722, 11.933], [13.514, 11.142, 8.806], [6.384, 8.591, 1.015], [6.992, 5.343, 13.225], [9.392, 7.674, 12.943], [1.994, 13.807, 12.68], [6.094, 1.033, 3.309], [1.418, 10.415, 0.089], [7.086, 3.233, 8.244], [13.206, 12.822, 4.8], [0.989, 9.826, 3.508]], "Si": [[1.976, 5.552, 13.681], [2.584, 0.956, 6.28], [7.709, 5.198, 7.764], [10.855, 3.918, 12.14], [6.825, 5.581, 11.08], [7.126, 1.467, 1.495], [6.569, 7.373, 2.784], [0.594, 11.215, 1.939], [2.56, 12.236, 0.165], [7.684, 3.378, 13.474], [8.541, 8.413, 0.934], [12.848, 4.78, 0.769], [7.506, 13.227, 3.239]], "Te": [[3.208, 12.507, 5.195], [13.699, 2.415, 0.534], [9.892, 9.461, 5.074], [9.367, 13.458, 5.0], [12.416, 7.461, 10.249], [11.394, 2.62, 4.141], [3.889, 4.65, 8.523], [10.196, 2.121, 8.114], [5.793, 13.684, 10.643], [9.598, 12.11, 9.041], [2.148, 2.54, 4.419], [10.569, 13.122, 12.579], [12.672, 6.361, 2.809]]}}, "structure_relaxed_by_dft": {"cubic_cell_side_angstrom": 13.781, "positions_angstrom": {"Ge": [[0.033, 10.379, 10.978], [1.591, 7.04, 2.642], [11.052, 5.868, 6.644], [0.506, 12.854, 11.197], [11.629, 9.773, 0.929], [7.13, 9.75, 8.763], [2.084, 6.694, 5.201], [2.62, 6.107, 10.284], [1.377, 8.113, 7.24], [11.604, 11.571, 6.143], [3.496, 7.975, 11.598], [0.835, 11.094, 5.383], [0.325, 4.052, 8.246], [4.173, 11.533, 7.371], [12.746, 2.476, 11.983], [1.742, 0.544, 9.602], [9.175, 8.454, 9.229], [4.908, 11.305, 11.625], [8.642, 6.123, 9.7], [4.602, 6.574, 5.004], [12.516, 4.811, 4.934], [5.608, 6.211, 7.208], [11.656, 4.129, 8.313], [3.198, 9.469, 8.385], [11.509, 10.517, 12.267], [6.663, 11.634, 7.362], [11.79, 13.636, 8.234], [10.84, 5.283, 10.292], [1.064, 4.489, 5.859], [7.631, 13.733, 8.357], [3.967, 13.568, 8.834], [13.129, 9.66, 7.115], [6.966, 9.971, 11.244], [5.762, 3.465, 10.118], [7.963, 11.18, 5.347], [2.643, 10.183, 10.762], [9.053, 2.605, 5.54], [11.003, 8.274, 7.529], [5.296, 8.182, 8.571], [12.264, 0.374, 10.811], [5.797, 7.751, 10.955], [0.621, 6.404, 8.935], [0.973, 2.908, 10.453], [9.425, 9.386, 11.567]], "S": [[2.179, 4.726, 1.74], [8.064, 13.43, 1.083], [5.907, 2.024, 13.468], [8.938, 5.21, 5.904], [10.715, 4.8, 0.33], [8.6, 6.993, 2.601], [2.592, 4.265, 11.787], [0.915, 0.786, 7.465], [5.413, 5.581, 3.117], [3.298, 7.126, 13.681], [4.415, 1.376, 7.262], [12.389, 11.919, 1.619], [8.239, 3.133, 1.672], [5.704, 8.498, 4.481], [13.731, 6.026, 13.142], [1.928, 12.929, 2.106], [6.66, 11.243, 3.485], [9.359, 10.302, 1.357], [4.675, 11.904, 0.061], [8.965, 2.69, 11.945], [13.442, 11.131, 8.8], [6.334, 8.563, 0.988], [6.948, 5.368, 13.195], [9.413, 7.593, 13.003], [2.015, 0.014, 12.641], [5.96, 0.941, 3.223], [1.445, 10.43, 0.091], [7.019, 3.201, 8.167], [13.098, 12.702, 4.883], [0.896, 9.809, 3.423]], "Si": [[1.97, 5.498, 13.605], [2.63, 0.933, 6.203], [7.703, 5.148, 7.722], [10.774, 3.88, 12.202], [6.737, 5.584, 11.056], [6.969, 1.446, 1.427], [6.501, 7.397, 2.792], [0.567, 11.266, 1.908], [2.588, 12.23, 0.187], [7.568, 3.391, 13.452], [8.496, 8.421, 0.974], [12.796, 4.738, 0.814], [7.432, 13.148, 3.083]], "Te": [[3.305, 12.477, 5.075], [13.628, 2.338, 0.644], [9.935, 9.432, 5.091], [9.312, 13.4, 4.78], [12.385, 7.418, 10.255], [11.423, 2.605, 4.227], [3.883, 4.633, 8.469], [10.072, 2.072, 8.133], [5.916, 13.688, 10.56], [9.687, 12.145, 9.208], [2.174, 2.59, 4.403], [10.297, 12.863, 12.012], [12.65, 6.382, 2.8]]}}, "run_times": ["melt and quench on a learned NEP in LAMMPS, and an anneal on PET-MAD-S 1.6, 6 runs (100 atoms): 1,125 to 1,348 s each on 4 vCPUs (AMD EPYC).", "r²SCAN+rVV10 relaxation in VASP, 6 runs (100 atoms): 473 to 1,067 s each on 16 vCPUs (AMD EPYC, Intel Xeon).", "r²SCAN response to a field in VASP, 4 runs (100 atoms): 1,361 to 1,620 s each on 16 vCPUs (AMD EPYC, Intel Xeon).", "r²SCAN+rVV10 force constants in VASP, 4 runs (100 atoms): 365 to 508 s each on 16 vCPUs (AMD EPYC, Intel Xeon).", "r²SCAN+rVV10 elastic constants in VASP, 6 runs (100 atoms): 709 to 1,316 s each on 16 vCPUs (AMD EPYC, Intel Xeon).", "HSE06 levels in VASP, 4 runs (100 atoms): 148 to 161 s each on 16 vCPUs (AMD EPYC, Intel Xeon).", "r²SCAN optical spectrum in VASP, 4 runs (100 atoms): 344 to 886 s each on 16 vCPUs (AMD EPYC, Intel Xeon)."]}